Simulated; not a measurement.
{"formula": "SrCdMn2F8", "space_group": "Cmmm", "property": "orbital make-up of the electronic states", "method": {"name": "r²SCAN+U (U = 1.7 eV on Mn), with Löwdin's projections of the states", "program": "our DFT code", "known_error": "In our tests on eleven compounds of Cr to Ni, VASP's U, which acts on other orbitals than our DFT code's, gave the d states 1 to 9 points more of the valence edge, in one made the lowest empty state another band's, and moved the d states' centre up by up to 0.4 eV and the anion's p down by up to 0.6 in the five where those were compared, while another choice of orbitals often changes a share by 10 to 60% of itself."}, "notes": ["Our DFT code projects the states on free atoms' orbitals, made orthogonal by Löwdin's method, and our own script averages over energy, so counts and shares are approximate.", "A shell's centre is the mean energy of the middle 80% of its filled states, over all its element's atoms, and its marks are the means around their 10% and 90% points. Its count includes its share of the bonds, so a formally empty shell has one too.", "What a shell has below the lowest energy that is counted, as in the 2s bands of N, O and F, is left out, so its count can be short.", "In our tests against measurement (in arXiv:1505.05245 and arXiv:2007.11150), r²SCAN put the d states of Zn and Cd 1.6 to 3.2 eV too high.", "Energies are from the valence-band top, and states are counted down to −12 eV, or −17 for Cd 4d. A shell may have gaps between its marks, so its centre is a mean and needn't be a level. Weight in a distant band can pull a mark far out, and the centre too.", "The U lowers the filled states of the shell that it acts on and raises the empty ones, so these figures depend on its size.", "The shares of the highest filled and the lowest empty state are means over any states that are degenerate with them. Those within 0.3 eV can differ, since a flatter band nearby can outweigh that state.", "The empty d shell of Sr is projected on for the shares, and not for the counts.", "The d shell of Sr is wide enough to take in part of the neighbours' states, so its weight in the filled states can be too high.", "The remaining notes are on the crystal's structure and ground state.", "In our tests on five chlorides and bromides, the gap in r²SCAN with a U was up to 1.5 eV too narrow. We have tested no fluoride, whose gap may be several eV too narrow.", "r²SCAN+U can choose the wrong magnetic order, or give one to a crystal that really has none."], "caution": "Some of these results are doubtful; see the notes after them.", "values": {"filled_shells": {"Cd 4d": {"electrons_per_atom": 10.0, "centre_eV": -7.01, "lower_mark_eV": -7.6, "upper_mark_eV": -4.3}, "Mn 3d": {"electrons_per_atom": 5.1, "centre_eV": -1.84, "lower_mark_eV": -4.8, "upper_mark_eV": -0.3}, "F 2p": {"electrons_per_atom": 5.8, "centre_eV": -4.08, "lower_mark_eV": -5.5, "upper_mark_eV": -2.8}}, "shares_within_0.3_eV_of_the_valence_band_top_percent": {"Mn 3d": 69, "F 2p": 27, "Cd 4d": 1, "the rest": 3}, "shares_within_0.3_eV_of_the_conduction_band_bottom_percent": {"F 2p": 5, "Mn 3d": 1, "Sr 4d": 1, "the rest": 94}, "shares_of_the_highest_filled_state_percent": {"Mn 3d": 66, "F 2p": 31, "Cd 4d": 1, "the rest": 2}, "shares_of_the_lowest_empty_state_percent": {"F 2p": 3, "the rest": 96}}, "structure": {"cell": {"a": 7.18, "b": 7.278, "c": 6.954}, "sites": [["Sr", "2a", 0, 0, 0], ["Cd", "2d", 0, 0, 0.5], ["Mn", "4l", 0, 0.5, 0.257], ["F", "4i", 0, 0.3263, 0], ["F", "4j", 0, 0.3113, 0.5], ["F", "8o", 0.2107, 0, 0.2657]], "relaxed_in": "r²SCAN+U (U = 1.7 eV on Mn)", "starting_structure": "a calculated one from the Alexandria database"}, "ground_state": {"method": "r²SCAN+U", "program": "our DFT code", "energy_above_hull_meV_per_atom": 65, "magnetic_order": "antiferromagnetic"}, "notes_on_the_results": {"notes": ["The rest of the states lies in shells that aren't named, such as most elements' outer s, or in no orbital, as between the atoms. At the conduction-band bottom it is so large that the named shells are a poor description. Most metals' empty p shells aren't projected on, so their neighbours' counts and shares take in part of that weight."]}, "run_times": {"this_property": ["Our DFT code, r²SCAN+U single point with density of states, 2 runs (24 atoms, 4×4×4 k-mesh, 9×9×9 k-mesh for the density of states, spin-polarised): 85 to 93 s each on 16 vCPUs (Intel Xeon).", "Of these, the runs added for the analysis of the shells (methods run: r²SCAN+U) used 25 vCPU-minutes.", "Of these, the runs added for the analysis of the band edges (methods run: r²SCAN+U) used 23 vCPU-minutes.", "A calculation may also rest on runs that weren't added for it."]}}